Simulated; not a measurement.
{"formula": "ZnInMoO4", "space_group": "Imma", "property": "band gap and magnetic moments under pressure", "method": {"name": "r²SCAN+U (U = 2.7 eV on Mo), from cells of slightly less and more volume with the shape and atoms relaxed, at 0 K", "program": "dft", "known_error": "In our tests of r²SCAN on nine mostly stiff crystals without moments, the gap's dE/d ln V was on average 1.0 eV from the measured one and its dE/dP 7 meV per GPa, though a soft crystal's error per GPa can be many times that, and those tests say nothing of a magnet's slopes."}, "notes": ["The remaining notes are on the crystal's structure and ground state.", "The gap in r²SCAN+U may be too narrow, but a U on Mo or W can also open a gap in a crystal that is really a metal.", "r²SCAN+U can choose the wrong magnetic order, or give one to a crystal that really has none."], "caution": "The crystal's structure or ground state is in some doubt; see the notes after the results.", "values": {"gap_slope_with_pressure_meV_per_GPa": 23.9, "gap_slope_with_log_volume_eV": -3.81, "least_direct_gap_slope_with_log_volume_eV": -4.05, "log_moment_slope_with_log_volume": 0.33, "hydrostatic_bulk_modulus_GPa": 160}, "structure": {"cell": {"a": 6.348, "b": 6.091, "c": 8.958}, "sites": [["Zn", "4e", 0, 0.25, 0.6232], ["In", "4c", 0.25, 0.25, 0.25], ["Mo", "4a", 0, 0, 0], ["O", "8h", 0, 0.0087, 0.2392], ["O", "8i", 0.2399, 0.25, 0.006]], "relaxed_in": "r²SCAN+U (U = 2.7 eV on Mo)", "starting_structure": "a calculated one from the Alexandria database"}, "ground_state": {"method": "r²SCAN+U", "program": "dft", "energy_above_hull_meV_per_atom": 26, "band_gap_eV": 1.56, "magnetic_order": "antiferromagnetic"}, "notes_on_the_results": {"notes": ["With 2% less and more volume (steps of 0.02 in ln V), and the shape and atoms relaxed, in the same magnetic order, the pressure changes by +3.33 and −3.05 GPa, which is a bulk modulus of 160 GPa. Each 1% of volume changes a by 0.26%, b by 0.49% and c by 0.24%.", "The r²SCAN+U gap changes by +77 meV when squeezed and by −76 meV when stretched, so dE/d ln V is −3.81 eV and dE/dP is 23.9 meV per GPa.", "The least direct gap changes by +81 meV when squeezed and by −81 meV when stretched, so its dE/d ln V is −4.05 eV and its dE/dP is 25.3 meV per GPa.", "The integral of the spin density's size, which is 0.42 μB per atom, changes by −0.69% when squeezed and by +0.65% when stretched, so d ln m/d ln V is 0.33.", "The remaining notes are on the crystal's structure and ground state.", "A U works against bonds between atoms of Mo or W, and favours moments in their place. In this crystal, atoms of Mo or W have moments, and their polyhedra share edges or faces. Not all such neighbours really bond. But if these do, their moments, their couplings and the gap may be false, and a form with shorter bonds may be more stable. An oxide may also seem much more stable than it is: of 36 with such moments, the U lowered the energy above the hull in 28, and by over 100 meV per atom in 11."]}, "run_times": {"this_property": ["r²SCAN+U relaxation in a fixed cell, 7 runs (28 atoms, 108 k-points, spin-polarised): from 26 s (3 steps) to 76 s (4 steps) on 16 vCPUs (AMD EPYC), summing to 4.9 min.", "r²SCAN+U single point with band energies, 3 runs (28 atoms, 108 k-points, bands at 40 k-points, spin-polarised): 24 to 26 s each on 16 vCPUs (AMD EPYC), summing to 76 s.", "Together these used 99 vCPU-minutes."]}}